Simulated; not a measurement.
{"series": "Guests put into the same voids of amorphous Ni₆₀Nb₄₀, in which only the guest changes", "guest": "Nb", "host": "amorphous Ni₆₀Nb₄₀", "what": "One extra Nb atom, put in turn into each cell's roomiest void and the roomiest that lies 4.5 Å or more from that, and the lowest way that was found out of the place in which it comes to rest. That can be the site of a host atom, which it has pushed away. These are single hops, often uphill or with neighbours moving too, and not a path across the film.", "method": "Plane-wave PAW DFT in our DFT code, in neutral cells at the host's own lattice, with a Gaussian smearing of 0.1 eV and no vibrational terms. r²SCAN relaxed the atoms to about 0.025 eV/Å, and ran climbing-image elastic bands to 0.06, at the one k-point (¼, ¼, ¼) and without the program's default test that a top has only one unstable direction. Its energies are single points with a search for lower electronic states, on a shifted 2×2×2 mesh, with a smooth cutoff centred on 510 eV, and are extrapolated to no smearing. PBEsol and RPBE have the same structures, scaled to the host's volume in that functional, with no relaxation or search of their own, so a very low barrier can come out negative. They start from r²SCAN's state, or for a foreign guest from V to Ni afresh, with a moment on it.", "search": "The learned potential PET-MAD-S 1.6 let the guest fall, up to six times, to any lower state that it found within 2 Å or behind a barrier under 0.3 eV. It then pulled it in up to 16 directions until it rested in a well 2 Å or more away, and relaxed up to six of those paths. r²SCAN ran up to four of the lowest. From r²SCAN's start, another learned potential then made bands to up to 32 points around the guest, and r²SCAN ran up to three of the lowest. Where r²SCAN met a lower start, both searches proposed again from there, for up to six rounds in all. r²SCAN's lowest band from the last start that moves the guest 1.8 Å or more is given, with any that ends in a well preferred. In 1 of the voids a like guest's result pointed to a much lower path or site, so its path, or its whole structure with this guest in its place, was tried too, with more rounds from any lower start. ", "definitions": "The solution energy is the cell's with the guest, less the host's and that of an atom of the guest's element. Where the host relaxed to a lower state once the guest was taken out, that state is the reference (host_settled_by_eV). The barrier is the path's top over its start, and the top over the element is the sum of those two. Any settling of the glass along the path counts in its top and end. An element's reference is its crystal, relaxed in each functional: body-centred cubic Nb. A rate is (kT/h) exp(−barrier/kT), with that prefactor assumed, for a guest that is already at the start. It ignores the hop back, and so is no rate of diffusion. Neighbours lie within 0.45 Å of the sum of the two covalent radii. Charges and volumes are Bader's, and are null where the program warned of unstable basins at or beside the guest, and for Be, whose charges proved erratic. Moments are Hirshfeld's, and in a host that is otherwise no magnet a small one on the cell alone may be an artefact. atoms_near lists those within 3.6 Å of the guest, by their x, y and z from it in Å. band is at the one k-point, and gives each image's distance of the guest from its start in Å, and its energy in eV. Of the other bands, an unfinished one was usually stopped as too high, so its top is no saddle, and one to no well ends under 0.05 eV below its top. band's_warnings are the program's own codes. estimated_change_at_a_relaxed_volume_eV comes from the pressures and the bulk modulus, and isn't included in any value.", "lab_check": "This missed its check. In 16 scored cases in glasses of metals alone, the main method's mean barrier was on average 48% from the measured activation energy of diffusion (Hahn et al., 1987; Dörner and Mehrer, 1991; Sharma et al., 1994; Faupel et al., 2003; Rigoni et al., 2024), and too low in all, where our mark was 20%. So these single hops' barriers and rates shouldn't be taken for those of long-range diffusion. Changes between guests in one glass were off by a mean of 0.18 eV, or 65% of their measured size, and 8 of the 8 over 0.3 eV had the right sign. Ag's mean barrier in CuZr was 32% over a doubtful measurement that we had set aside beforehand. No solution energy was checked.", "known_errors": "Sites differ, so in nitrides and carbides a case's mean solution energy has a standard error of about 0.24 eV (34% of its typical size), and its mean barrier one of 0.23 eV (18%). In other hosts those are 0.16 eV (26%) and 0.18 eV (16%). A missed path leaves a barrier too high, and a missed site leaves a solution energy too high and usually its barrier too low. A settling of the glass that no run exposed counts as binding, and leaves a solution energy too low. The later rounds of the search lowered the first round's top by over 0.1 eV in 161 of 791 voids. In 5% of hops the motion across the top is chiefly the host's, so the barrier of the guest's own step may differ. In 15 cases, a search twice as hard from another seed moved 90 solution energies by a mean of 0.24 eV (31% of their mean size): 22 down and 14 up by over 0.1 eV, and at worst by 2.0. It moved 88 barriers by a mean of 0.29 eV (22% of their mean size): 22 down and 24 up by over 0.1 eV, and at worst by 2.5. It moved those 15 cases' mean barriers by a mean of 0.16 eV (12% of their mean size). Going from the one k-point to the mesh moved 1309 barriers of voids and vacancies by a mean of 0.05 eV (5% of their mean size), and a 3×3×3 mesh then moved 16 voids' barriers by a mean of 0.02 eV (1% of their mean size). VASP's r²SCAN, on the same structures, differed from 23 barriers by a mean of 0.005 eV (0.5% of their mean size). The test of a top's order left 13 voids' barriers unchanged, 12 of them in metallic glasses. Three more, in trial cells of nitrides, gave no comparison, as the repeat found a lower start. No larger cell was tried.", "the_host": {"cells": "3 periodic cells with no surface, chosen from four or five for a low energy and no strong Bragg peak, though so small a cell can be partly ordered or demixed. Learned potentials quenched them from the melt (NEP89, under 1 GPa, at about 1, 2 and 6 K/ps). The learned PET-MAD-S 1.6 annealed each briefly and kept whichever of 580 or more local disturbances, swaps of unlike atoms among them, lowered it, and r²SCAN relaxed it to about zero stress. Such a glass can still settle further, and a deposited film can be more porous, less pure or crystalline.", "atoms_in_a_cell": {"Nb": 40, "Ni": 60}, "in_r²SCAN_without_spin": {"density_g_cm3": 8.9, "one_cell's_rough_bulk_modulus_GPa": 210, "states_at_the_Fermi_level_per_eV_and_atom": 0.9, "mean_Bader_charges_e": {"Nb": 0.94, "Ni": -0.62}}}, "over_the_voids": {"solution_energy_eV": {"count": 6, "mean": {"r²SCAN": 0.5, "PBEsol": 0.52, "RPBE": 0.48}, "r²SCAN's_range": [-0.06, 1.67], "r²SCAN's_standard_error": 0.24, "methods'_agreement_beyond_0.05_eV": {"on_each_member's_sign": {"agree": 5, "disagree": 0, "too_close_to_tell": 1}, "on_each_pair's_order": {"agree": 11, "disagree": 2, "too_close_to_tell": 2}}}, "barrier_eV": {"count": 6, "mean": {"r²SCAN": 1.68, "PBEsol": 1.7, "RPBE": 1.55}, "r²SCAN's_range": [0.96, 2.16], "r²SCAN's_standard_error": 0.22, "methods'_agreement_beyond_0.05_eV": {"on_each_member's_sign": {"agree": 6, "disagree": 0}, "on_each_pair's_order": {"agree": 12, "disagree": 0, "too_close_to_tell": 3}}}, "top_over_the_element_eV": {"count": 6, "mean": {"r²SCAN": 2.18, "PBEsol": 2.22, "RPBE": 2.04}, "r²SCAN's_range": [1.25, 2.8], "r²SCAN's_standard_error": 0.22, "methods'_agreement_beyond_0.05_eV": {"on_each_member's_sign": {"agree": 6, "disagree": 0}, "on_each_pair's_order": {"agree": 14, "disagree": 1}}}}, "voids": [{"cell": 1, "took_the_site_of_a_host_atom": "Nb", "solution_energy_eV": {"r²SCAN": 0.39, "PBEsol": 0.41, "RPBE": 0.35}, "barrier_eV": {"r²SCAN": 2.16, "PBEsol": 2.07, "RPBE": 1.93}, "top_over_the_element_eV": {"r²SCAN": 2.54, "PBEsol": 2.48, "RPBE": 2.28}, "end_over_start_eV": {"r²SCAN": 1.06, "RPBE": 0.91}, "log10_of_the_hop's_rate_per_s": {"100 °C": {"r²SCAN": -16.2, "PBEsol": -15.0, "RPBE": -13.2, "spread": 3.0}, "400 °C": {"r²SCAN": -3.0, "PBEsol": -2.3, "RPBE": -1.3, "spread": 1.7}}, "in_r²SCAN": {"start's_distance_from_the_void_Å": 2.1, "at_the_start": {"neighbours": {"Nb": {"count": 9, "shortest_Å": 2.64, "mean_Å": 3.12}, "Ni": {"count": 6, "shortest_Å": 2.63, "mean_Å": 2.8}}, "charge_e": 0.65, "volume_Å³": 15.8, "moment_μB": 0.0, "atoms_near": "Ni -1.84 -1.67 -0.86; Nb 0.97 0.25 -2.45; Ni -1.12 2.16 -1.13; Ni 2.40 -1.04 -0.65; Ni 2.42 0.89 0.95; Nb -1.59 -1.33 1.84; Ni 0.63 0.86 2.56; Nb 1.66 -1.38 1.94; Nb 0.36 2.82 1.03; Nb -2.97 0.70 0.24; Nb -1.92 0.19 -2.63; Nb 0.01 -3.26 0.30; Ni 2.65 1.51 -1.22; Nb 0.39 -2.42 -2.36"}, "host_atoms_displaced_over_1_Å_at_the_start": {"Nb": 2, "Ni": 2}, "rise_in_the_cell's_pressure_on_insertion_GPa": 2.97, "estimated_change_at_a_relaxed_volume_eV": {"solution_energy": -0.17, "barrier": -0.04}, "at_the_top": {"neighbours": {"Nb": {"count": 7, "shortest_Å": 2.46, "mean_Å": 2.73}, "Ni": {"count": 3, "shortest_Å": 2.42, "mean_Å": 2.53}}, "charge_e": -0.01, "volume_Å³": 15.8, "moment_μB": 0.0}, "moving_most_across_the_top": "Ni, 2.6 Å from the guest", "at_the_end": {"neighbours": {"Nb": {"count": 8, "shortest_Å": 2.64, "mean_Å": 2.91}, "Ni": {"count": 5, "shortest_Å": 2.53, "mean_Å": 2.79}}, "charge_e": 0.34, "volume_Å³": 16.0, "moment_μB": 0.0}, "jump_Å": 2.69, "neighbours_left_behind": 9, "other_atoms_that_moved_over_1_Å": ["Ni 3.0", "Nb 2.8", "Ni 1.8", "Nb 1.8", "Ni 1.1"], "band": [[0.0, 0.0], [0.3, 1.12], [0.6, 1.54], [0.9, 1.5], [1.3, 2.06], [1.4, 1.91], [1.7, 1.71], [2.0, 1.59], [2.2, 1.34], [2.5, 1.19], [2.7, 1.04]], "other_bands'_tops_eV": ["2.56", "2.74 (unfinished)", "2.82 (unfinished)", "3.19 (unfinished)"], "moved_with_spin": false, "rise_in_the_cell's_pressure_from_start_to_top_GPa": 0.35}}, {"cell": 1, "took_the_site_of_a_host_atom": "Ni", "solution_energy_eV": {"r²SCAN": 0.38, "PBEsol": 0.41, "RPBE": 0.35}, "barrier_eV": {"r²SCAN": 1.6, "PBEsol": 1.66, "RPBE": 1.46}, "top_over_the_element_eV": {"r²SCAN": 1.98, "PBEsol": 2.08, "RPBE": 1.82}, "end_over_start_eV": {"r²SCAN": 0.52, "PBEsol": 0.47, "RPBE": 0.39}, "log10_of_the_hop's_rate_per_s": {"100 °C": {"r²SCAN": -8.7, "PBEsol": -9.6, "RPBE": -6.9, "spread": 2.7}, "400 °C": {"r²SCAN": 1.2, "PBEsol": 0.7, "RPBE": 2.2, "spread": 1.5}}, "in_r²SCAN": {"start's_distance_from_the_void_Å": 1.2, "at_the_start": {"neighbours": {"Nb": {"count": 6, "shortest_Å": 2.57, "mean_Å": 3.07}, "Ni": {"count": 7, "shortest_Å": 2.43, "mean_Å": 2.63}}, "charge_e": 0.81, "volume_Å³": 14.2, "moment_μB": 0.0, "atoms_near": "Ni -2.41 -0.17 0.25; Ni 0.13 2.45 0.58; Ni 0.79 -0.25 -2.39; Ni 2.48 -0.39 0.31; Nb 0.63 -1.85 1.68; Ni -1.04 -2.37 -0.41; Nb -0.97 1.67 -1.82; Ni 1.37 0.58 2.34; Ni -1.64 -0.72 -2.39; Nb -1.39 1.64 2.28; Nb 1.68 -2.36 -1.19; Nb 1.92 2.04 -1.77; Ni -2.45 2.40 0.20"}, "host_atoms_displaced_over_1_Å_at_the_start": {"Ni": 2}, "rise_in_the_cell's_pressure_on_insertion_GPa": 2.97, "estimated_change_at_a_relaxed_volume_eV": {"solution_energy": -0.17, "barrier": -0.08}, "at_the_top": {"neighbours": {"Nb": {"count": 7, "shortest_Å": 2.56, "mean_Å": 3.04}, "Ni": {"count": 7, "shortest_Å": 2.47, "mean_Å": 2.79}}, "charge_e": 0.69, "volume_Å³": 15.3, "moment_μB": 0.0, "atoms_near": "Ni -0.96 2.22 0.50; Ni -0.32 -0.51 -2.40; Nb -1.15 -1.58 1.65; Ni 0.19 0.74 2.46; Ni 1.26 -1.34 1.80; Nb 0.82 1.98 -1.85; Nb 0.75 -2.54 -1.05; Nb 1.44 2.42 1.07; Ni 2.03 -0.66 -2.16; Nb -2.05 1.41 -1.80; Ni -2.00 -2.36 -0.64; Ni -3.20 -0.23 0.22; Nb 3.25 0.55 -0.31"}, "moving_most_across_the_top": "the guest", "at_the_end": {"neighbours": {"Nb": {"count": 8, "shortest_Å": 2.56, "mean_Å": 2.92}, "Ni": {"count": 5, "shortest_Å": 2.49, "mean_Å": 2.64}}, "charge_e": 0.4, "volume_Å³": 15.4, "moment_μB": 0.0}, "jump_Å": 2.35, "neighbours_left_behind": 5, "other_atoms_that_moved_over_1_Å": ["Ni 2.6", "Ni 1.5", "Nb 1.1"], "band": [[0.0, 0.0], [0.0, 0.27], [0.3, 1.26], [0.6, 1.53], [1.1, 1.66], [1.7, 1.36], [2.0, 0.93], [2.1, 0.74], [2.2, 0.65], [2.2, 0.48], [2.4, 0.36]], "other_bands'_tops_eV": ["1.82", "1.90", "2.33", "1.64 (to no well)", "1.77 (unfinished)", "2.20 (unfinished)"], "proposed_paths_that_gave_no_band": 1, "moved_with_spin": false, "rise_in_the_cell's_pressure_from_start_to_top_GPa": 0.63}}, {"cell": 2, "took_the_site_of_a_host_atom": "Nb", "solution_energy_eV": {"r²SCAN": 1.67, "PBEsol": 1.6, "RPBE": 1.43}, "barrier_eV": {"r²SCAN": 1.12, "PBEsol": 1.18, "RPBE": 1.11}, "top_over_the_element_eV": {"r²SCAN": 2.8, "PBEsol": 2.78, "RPBE": 2.55}, "end_over_start_eV": {"r²SCAN": -0.27, "PBEsol": -0.24, "RPBE": -0.19}, "log10_of_the_hop's_rate_per_s": {"100 °C": {"r²SCAN": -2.3, "PBEsol": -3.0, "RPBE": -2.2, "spread": 0.8}, "400 °C": {"r²SCAN": 4.7, "PBEsol": 4.3, "RPBE": 4.8, "spread": 0.5}}, "in_r²SCAN": {"start's_distance_from_the_void_Å": 1.4, "at_the_start": {"neighbours": {"Nb": {"count": 6, "shortest_Å": 2.66, "mean_Å": 2.78}, "Ni": {"count": 7, "shortest_Å": 2.46, "mean_Å": 2.78}}, "charge_e": 0.4, "volume_Å³": 15.1, "moment_μB": 0.0, "atoms_near": "Ni -1.80 -0.69 -1.53; Ni -2.03 -1.33 0.87; Ni 2.34 -0.27 -1.11; Nb 2.10 0.53 1.55; Nb 0.17 -2.63 -0.60; Nb -2.24 1.55 0.06; Nb 1.05 2.35 -0.93; Ni -0.01 2.42 1.46; Ni -1.40 0.54 2.45; Ni 2.13 -1.78 0.85; Nb 0.34 -0.13 -2.88; Nb -0.04 -1.55 2.48; Ni -1.29 1.62 -2.44"}, "host_atoms_displaced_over_1_Å_at_the_start": {"Nb": 1, "Ni": 1}, "rise_in_the_cell's_pressure_on_insertion_GPa": 2.93, "estimated_change_at_a_relaxed_volume_eV": {"solution_energy": -0.17, "barrier": -0.06}, "at_the_top": {"neighbours": {"Nb": {"count": 7, "shortest_Å": 2.5, "mean_Å": 3.0}, "Ni": {"count": 6, "shortest_Å": 2.36, "mean_Å": 2.71}}, "charge_e": 0.5, "volume_Å³": 15.1, "moment_μB": 0.0, "atoms_near": "Ni -2.03 -0.52 1.09; Ni -1.66 0.15 -1.69; Nb 0.85 -2.15 -0.96; Nb 1.61 1.55 1.14; Ni 2.37 -1.02 0.75; Ni 2.46 0.48 -1.17; Nb -1.80 2.18 0.08; Ni -0.97 1.26 2.49; Nb 0.56 0.67 -2.95; Nb 0.77 -0.74 2.88; Ni -2.16 -2.07 -0.82; Ni -0.70 -1.68 -2.92; Nb 1.28 3.02 -1.06; Nb -1.30 -2.96 1.49"}, "moving_most_across_the_top": "the guest", "at_the_end": {"neighbours": {"Nb": {"count": 5, "shortest_Å": 2.43, "mean_Å": 2.88}, "Ni": {"count": 8, "shortest_Å": 2.46, "mean_Å": 2.67}}, "charge_e": 0.68, "volume_Å³": 14.0, "moment_μB": 0.0}, "jump_Å": 2.83, "neighbours_left_behind": 7, "other_atoms_that_moved_over_1_Å": ["Nb 1.9", "Nb 1.7", "Ni 1.6", "Ni 1.3"], "band": [[0.0, 0.0], [0.1, 0.17], [0.2, 0.46], [0.4, 0.82], [0.8], [1.0, 0.96], [1.1, 0.91], [1.4, 0.94], [2.0, 0.69], [2.5, -0.08], [2.8, -0.36]], "other_bands'_tops_eV": ["1.11", "1.21", "1.30 (unfinished)", "1.88 (unfinished)", "2.25 (unfinished)"], "moved_with_spin": false, "rise_in_the_cell's_pressure_from_start_to_top_GPa": 0.49}}, {"cell": 2, "took_the_site_of_a_host_atom": "Ni", "solution_energy_eV": {"r²SCAN": 0.32, "PBEsol": 0.46, "RPBE": 0.46}, "barrier_eV": {"r²SCAN": 2.15, "PBEsol": 2.04, "RPBE": 1.9}, "top_over_the_element_eV": {"r²SCAN": 2.47, "PBEsol": 2.49, "RPBE": 2.36}, "end_over_start_eV": {"r²SCAN": 1.08, "PBEsol": 0.95, "RPBE": 0.91}, "log10_of_the_hop's_rate_per_s": {"100 °C": {"r²SCAN": -16.1, "PBEsol": -14.6, "RPBE": -12.7, "spread": 3.4}, "400 °C": {"r²SCAN": -2.9, "PBEsol": -2.1, "RPBE": -1.1, "spread": 1.8}}, "in_r²SCAN": {"start's_distance_from_the_void_Å": 2.7, "at_the_start": {"neighbours": {"Nb": {"count": 7, "shortest_Å": 2.9, "mean_Å": 3.22}, "Ni": {"count": 8, "shortest_Å": 2.32, "mean_Å": 2.54}}, "charge_e": 1.05, "volume_Å³": 13.2, "moment_μB": 0.0}, "host_atoms_displaced_over_1_Å_at_the_start": {"Nb": 2, "Ni": 6}, "rise_in_the_cell's_pressure_on_insertion_GPa": 3.43, "estimated_change_at_a_relaxed_volume_eV": {"solution_energy": -0.24, "barrier": -0.02}, "at_the_top": {"neighbours": {"Nb": {"count": 4, "shortest_Å": 2.6, "mean_Å": 2.85}, "Ni": {"count": 8, "shortest_Å": 2.38, "mean_Å": 2.64}}, "charge_e": 0.76, "volume_Å³": 14.1, "moment_μB": 0.0, "atoms_near": "Ni 0.36 -1.39 1.89; Ni 2.41 0.19 -0.40; Ni 0.96 -0.95 -2.08; Ni 0.38 2.38 0.72; Nb -2.07 0.18 1.56; Ni -1.36 0.01 -2.26; Ni 1.55 -2.18 -0.10; Ni 0.10 0.85 2.57; Nb 0.65 1.63 -2.09; Nb -0.93 -2.74 -0.39; Nb -1.63 2.53 -0.88; Ni -3.15 0.16 -0.79"}, "moving_most_across_the_top": "the guest", "at_the_end": {"neighbours": {"Nb": {"count": 5, "shortest_Å": 2.68, "mean_Å": 2.97}, "Ni": {"count": 10, "shortest_Å": 2.64, "mean_Å": 2.79}}, "charge_e": 0.84, "volume_Å³": 14.5, "moment_μB": 0.0}, "jump_Å": 2.2, "neighbours_left_behind": 6, "other_atoms_that_moved_over_1_Å": ["Ni 2.2", "Ni 1.9", "Ni 1.5", "Nb 1.0"], "band": [[0.0, 0.0], [0.2, 0.16], [0.5, 0.85], [0.7, 1.46], [1.0, 1.97], [1.4, 2.19], [1.8, 1.99], [2.1, 1.78], [2.1, 1.67], [2.2, 1.27], [2.2, 0.97]], "other_bands'_tops_eV": ["2.44 (unfinished)", "2.83 (unfinished)", "2.84 (unfinished)", "3.50 (unfinished)"], "moved_with_spin": false, "rise_in_the_cell's_pressure_from_start_to_top_GPa": 0.17}}, {"cell": 3, "took_the_site_of_a_host_atom": "Ni", "solution_energy_eV": {"r²SCAN": 0.29, "PBEsol": 0.28, "RPBE": 0.28}, "barrier_eV": {"r²SCAN": 0.96, "PBEsol": 1.0, "RPBE": 0.93}, "top_over_the_element_eV": {"r²SCAN": 1.25, "PBEsol": 1.29, "RPBE": 1.21}, "end_over_start_eV": {"r²SCAN": 0.68, "PBEsol": 0.69, "RPBE": 0.6}, "log10_of_the_hop's_rate_per_s": {"100 °C": {"r²SCAN": -0.1, "PBEsol": -0.6, "RPBE": 0.4, "spread": 1.0}, "400 °C": {"r²SCAN": 5.9, "PBEsol": 5.6, "RPBE": 6.2, "spread": 0.6}}, "in_r²SCAN": {"start's_distance_from_the_void_Å": 2.0, "at_the_start": {"neighbours": {"Nb": {"count": 5, "shortest_Å": 2.59, "mean_Å": 2.99}, "Ni": {"count": 8, "shortest_Å": 2.41, "mean_Å": 2.63}}, "charge_e": 0.79, "volume_Å³": 14.0, "moment_μB": 0.0, "atoms_near": "Ni -0.91 1.31 -1.80; Ni -2.29 0.75 0.27; Ni 1.38 1.25 1.61; Ni -1.41 -1.13 1.74; Ni 1.23 2.17 -0.66; Nb 2.33 -0.98 -0.58; Nb -1.84 -1.83 -0.84; Ni 0.30 -2.72 0.79; Ni -1.05 1.31 2.34; Ni 0.54 -2.37 -1.59; Nb 1.20 -1.05 2.52; Nb 1.43 1.03 -2.78; Nb -0.84 3.25 0.40"}, "host_atoms_displaced_over_1_Å_at_the_start": {"Ni": 1}, "rise_in_the_cell's_pressure_on_insertion_GPa": 2.64, "estimated_change_at_a_relaxed_volume_eV": {"solution_energy": -0.14, "barrier": -0.06}, "at_the_top": {"neighbours": {"Nb": {"count": 7, "shortest_Å": 2.68, "mean_Å": 3.2}, "Ni": {"count": 9, "shortest_Å": 2.38, "mean_Å": 2.84}}, "charge_e": 0.89, "volume_Å³": 15.0, "moment_μB": 0.0, "atoms_near": "Ni -0.44 -2.34 0.19; Ni 2.45 -0.09 0.05; Ni -1.80 -0.86 -1.55; Nb 0.01 2.38 -1.23; Ni -2.44 -1.02 0.85; Ni -0.80 2.42 1.22; Nb -2.63 1.35 0.09; Ni 1.98 1.01 -2.04; Ni 0.07 -0.16 -3.04; Nb 1.87 2.07 1.23; Nb -0.43 -1.38 2.78; Ni 0.24 1.06 3.03; Nb 2.13 -2.27 1.03; Ni 2.21 -0.15 2.43; Ni -2.03 0.56 2.75; Nb 2.36 -1.68 -2.09"}, "moving_most_across_the_top": "the guest", "at_the_end": {"neighbours": {"Nb": {"count": 5, "shortest_Å": 2.72, "mean_Å": 2.92}, "Ni": {"count": 8, "shortest_Å": 2.43, "mean_Å": 2.66}}, "charge_e": 0.82, "volume_Å³": 14.2, "moment_μB": 0.0}, "jump_Å": 2.66, "neighbours_left_behind": 7, "other_atoms_that_moved_over_1_Å": ["Ni 2.5", "Ni 1.9", "Ni 1.2"], "band": [[0.0, 0.0], [0.1, 0.13], [0.3, 0.47], [0.8, 0.74], [1.3, 0.49], [1.3, 0.66], [1.5, 0.8], [1.7, 0.94], [1.8, 0.93], [2.1, 1.04], [2.7, 0.8]], "other_bands'_tops_eV": ["1.12", "2.30", "2.74 (unfinished)", "2.77 (unfinished)", "2.83 (unfinished)"], "moved_with_spin": false, "rise_in_the_cell's_pressure_from_start_to_top_GPa": 0.54}}, {"cell": 3, "took_the_site_of_a_host_atom": "Ni", "solution_energy_eV": {"r²SCAN": -0.06, "PBEsol": -0.05, "RPBE": 0.01}, "barrier_eV": {"PBEsol": 2.24, "RPBE": 1.99}, "top_over_the_element_eV": {"PBEsol": 2.19, "RPBE": 2.0}, "end_over_start_eV": {"RPBE": 1.28}, "log10_of_the_hop's_rate_per_s": {"100 °C": {"r²SCAN": -15.7, "PBEsol": -17.3, "RPBE": -14.0, "spread": 3.3}, "400 °C": {"r²SCAN": -2.7, "PBEsol": -3.6, "RPBE": -1.8, "spread": 1.8}}, "in_r²SCAN": {"start's_distance_from_the_void_Å": 1.9, "at_the_start": {"neighbours": {"Nb": {"count": 6, "shortest_Å": 2.64, "mean_Å": 2.94}, "Ni": {"count": 7, "shortest_Å": 2.46, "mean_Å": 2.7}}, "charge_e": 0.67, "volume_Å³": 14.9, "moment_μB": 0.0}, "host_atoms_displaced_over_1_Å_at_the_start": {"Ni": 2}, "rise_in_the_cell's_pressure_on_insertion_GPa": 2.64, "estimated_change_at_a_relaxed_volume_eV": {"solution_energy": -0.14, "barrier": -0.09}, "at_the_top": {"neighbours": {"Nb": {"count": 5, "shortest_Å": 2.66, "mean_Å": 2.72}, "Ni": {"count": 7, "shortest_Å": 2.52, "mean_Å": 2.81}}, "charge_e": 0.45, "volume_Å³": 15.5, "moment_μB": 0.0, "atoms_near": "Ni -1.44 0.57 1.99; Ni -0.27 -0.92 -2.37; Nb -2.44 -1.03 -0.22; Nb 1.88 0.45 1.85; Nb -0.94 2.57 -0.03; Nb 1.55 -2.25 -0.33; Nb 2.23 0.11 -1.65; Ni 1.57 2.29 0.06; Ni -1.99 0.94 -1.74; Ni 0.42 1.66 -2.30; Ni -1.24 -2.23 1.62; Ni 0.68 -1.62 2.62; Ni 0.30 2.45 2.36"}, "moving_most_across_the_top": "Nb, 2.7 Å from the guest", "at_the_end": {"neighbours": {"Nb": {"count": 6, "shortest_Å": 2.57, "mean_Å": 2.84}, "Ni": {"count": 7, "shortest_Å": 2.47, "mean_Å": 2.8}}, "charge_e": 0.39, "volume_Å³": 15.0, "moment_μB": 0.0}, "jump_Å": 2.47, "neighbours_left_behind": 6, "other_atoms_that_moved_over_1_Å": ["Ni 2.8", "Ni 2.4", "Nb 2.1", "Ni 2.1", "Ni 1.5", "Ni 1.2", "Ni 1.1"], "band": [[0.0, 0.0], [0.1, 0.15], [0.4, 1.4], [0.8, 1.88], [1.0, 2.02], [1.3, 2.04], [1.4, 2.02], [1.6, 1.95], [2.1, 2.15], [2.4, 1.8], [2.5, 1.5]], "other_bands'_tops_eV": ["2.31 (unfinished)", "2.31 (unfinished)", "2.31 (unfinished)", "2.48 (unfinished)", "2.79 (unfinished)", "3.05 (unfinished)"], "moved_with_spin": false, "rise_in_the_cell's_pressure_from_start_to_top_GPa": 0.72}}], "run_times": ["a search for paths on the learned potential PET-MAD-S 1.6 (101 atoms): 5,058 s on 16 vCPUs (AMD EPYC).", "r²SCAN relaxations and elastic bands in our DFT code, for a guest in a void, 19 runs (101 atoms): 34 to 145 s each on one H100.", "searches for saddles and their ends with a learned potential, and not DFT, 9 runs (101 atoms): 49 to 161 s each on one shared H100.", "searches for lower electronic states, and single points in r²SCAN, PBEsol and RPBE, in our DFT code, 6 runs (101 atoms): 115 to 132 s each on one H100.", "a search for paths on the learned potential PET-MAD-S 1.6, 3 runs (101 atoms): 2,511 to 2,969 s each on 4 vCPUs (AMD EPYC).", "r²SCAN relaxation of an element's crystal in our DFT code (1 atoms): 9 s on 8 vCPUs (AMD EPYC).", "PBEsol relaxation of an element's crystal in our DFT code (1 atoms): 7 s on 8 vCPUs (AMD EPYC).", "RPBE relaxation of an element's crystal in our DFT code (1 atoms): 6 s on 8 vCPUs (AMD EPYC).", "searches for lower electronic states, and single points in r²SCAN, PBEsol and RPBE, in our DFT code, 3 runs (100 atoms): 40 to 52 s each on one H200."]}